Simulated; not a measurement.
{"formula": "Sc3Se", "space_group": "Cmcm", "property": "relaxed structure and formation energy", "method": {"name": "r²SCAN", "program": "dft", "known_error": "On compounds other than oxides and halides in our tests, it missed measured formation enthalpies by 0.06 eV per atom and volumes by 1.6% on average. Its competing phases and elements may have used any of our builds. Put on one zero, their energies agreed within 0.13 meV per atom in nine of ten, but about one magnetic run in fifty ended in another state."}, "notes": ["A learned potential took the relaxation's first steps, and DFT finished it. No distortion of lower symmetry was looked for, except any that an order of spins or orbitals brings, so the crystal may be unstable against one.", "The hull is built from a list of measured and predicted phases of these elements, in the same method. Most of those were relaxed by a learned potential and then loosely by DFT, which in a few left the potential's cell as it was.", "In our tests the cohesive energies of 22 transition metals missed by 0.4 eV per atom on average, and a compound carries its elements' errors in proportion.", "The states at the Fermi level are averaged over about 0.1 eV.", "A label such as Sc1 counts that element's sites, in the structure's order.", "The formation energy is relative to hcp Sc (ferromagnetic in r²SCAN, unlike the real metal; the moments lower that metal by about 40 meV per Sc atom) and trigonal Se.", "Our list of phases has no other structure of this formula, so none was compared.", "r²SCAN can give a metal moments that are too large, or that the real one lacks, and can choose the wrong order."], "caution": "Some of these results are doubtful; see the notes after them.", "values": {"formation_energy_eV_per_atom": -0.893, "energy_above_hull_meV_per_atom": 25, "cohesive_energy_eV_per_atom": 4.55, "band_gap_eV": 0.0, "states_at_fermi_level_per_eV_per_atom": 0.68, "unenhanced_sommerfeld_coefficient_mJ_per_K2_per_mol_of_atoms": 1.61, "density_g_per_cm3": 4.17, "volume_Å3_per_atom": 21.3, "magnetic_order": "antiferromagnetic", "kind_of_order_is_decided_in_this_method": false, "net_moment_μB_per_formula_unit": 0.0, "dimensions_of_bonding": 3, "is_polar": false, "nearest_neighbours_Å": {"Sc–Se": 2.75}, "neighbours": {"Sc1": "3 Se (2 at 2.83 and 1 at 3.33 Å, the nearest two 80° apart) and 12 Sc at 3.20 to 3.71 Å", "Sc2": "3 Se (2 at 2.75 and 1 at 2.86 Å) and 11 Sc at 3.13 to 3.71 Å", "Se": "9 Sc (8 at 2.75 to 2.86 and 1 at 3.33 Å)"}, "lowest_mixture_of_other_formulas": [{"formula": "ScSe", "space_group": "P6_3/mmc", "share_of_atoms": 0.5, "formation_energy_eV_per_atom": -1.836, "structure_is_by_analogy": true}, {"formula": "Sc", "share_of_atoms": 0.5}], "energy_above_that_mixture_meV_per_atom": 25}, "structure": {"cell": {"a": 3.63, "b": 10.995, "c": 8.538}, "sites": [["Sc", "4c", 0, 0.0649, 0.25], ["Sc", "8f", 0, 0.362, 0.0441], ["Se", "4c", 0, 0.7623, 0.25]], "relaxed_in": "r²SCAN", "before_relaxation": {"source": "a calculated one from the Alexandria database", "space_group": "Cmcm", "cell": {"a": 3.609, "b": 11.034, "c": 8.573}, "sites": [["Sc", "4c", 0, 0.0632, 0.25], ["Sc", "8f", 0, 0.3631, 0.0443], ["Se", "4c", 0, 0.7599, 0.25]]}}, "notes_on_the_results": {"notes": ["Through its 3 Se, Sc1 shares edges with 2 Sc, and corners with 20 Sc (Sc–Se–Sc 67 to 140°). Through its 3 Se, Sc2 shares edges with 4 Sc, and corners with 16 Sc (Sc–Se–Sc 67 to 139°).", "The ScSe in the mixture lies 33 meV per atom below a measured form, which is in space group Fm-3m (COD 1537916).", "The relaxed crystal is itself among the listed phases, one from Alexandria.", "The magnetic order is undecided, since the lowest states are too close to rank with confidence."]}, "run_times": {"relaxation_and_ground_state": ["The learned potential PET-MAD, first guess at the structure, which DFT may not use (8 atoms): 9 s on 4 vCPUs (Intel Xeon).", "r²SCAN single point, 6 runs (8 atoms): from 8 s (288 k-points, light settings) to 27 s (288 k-points, spin-polarised, light settings) on 4 vCPUs (AMD EPYC), summing to 93 s.", "r²SCAN single point, 11 runs (spin-polarised): from 9 s (8 atoms, 400 k-points, light settings) to 99 s (32 atoms, 100 k-points, light settings) on 16 vCPUs (AMD EPYC), summing to 4.3 min.", "r²SCAN relaxation, 2 runs (8 atoms, spin-polarised): 24 s (288 k-points, 6 steps) and 34 s (576 k-points, 4 steps) on 16 vCPUs (AMD EPYC).", "r²SCAN single point with band energies (8 atoms, 576 k-points, bands at 242 k-points, spin-polarised): 40 s on 16 vCPUs (AMD EPYC).", "Together these used 1.7 vCPU-hours."]}}